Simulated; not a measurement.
{"formula": "CrAs", "space_group": "Cmcm", "property": "the elastic constants, and the bulk, shear and Young's moduli, in a hybrid", "method": {"name": "small strains in a hybrid, starting from the crystal as relaxed in PBE0", "program": "dft", "run_in": "PBE0", "as_run": ["The DFT code strained the relaxed crystal in PBE0. Its stresses aren't corrected for its coarse k-mesh, since we make no such correction for a magnetic insulator."], "in_general": "The crystal is strained slightly along each independent direction, in the hybrid that relaxed it and its own magnetic order. Each cell's atoms are relaxed on a coarse k-mesh, and r²SCAN's change of stress on a fine one corrects for that, except in a magnetic or correlated insulator, or where a strain nearly closes r²SCAN's gap. The moduli are Hill's means at 0 K. The DFT code relaxes the crystal and each strained cell's atoms, and gives the stresses. Our own scripts combine them and fit the constants."}, "notes": ["The DFT code strained the relaxed crystal in PBE0. Its stresses aren't corrected for its coarse k-mesh, since we make no such correction for a magnetic insulator."], "structure": {"cell": {"a": 3.754, "b": 6.547, "c": 5.527}, "sites": [["Cr", "4a", 0, 0, 0], ["As", "4c", 0, 0.3323, 0.25]], "relaxed_in": "PBE0", "starting_structure": "a measured one from the Crystallography Open Database"}, "values": {"bulk_modulus_in_GPa": 103, "shear_modulus_in_GPa": 70, "Young's_modulus_in_GPa": 172}, "notes_on_the_results": {"notes": ["Elastic constants in GPa (atoms relaxed under strains of about 1%, x along a and y in the plane of a and b): C₁₁ = 186, C₁₂ = 66.4, C₁₃ = 65.8, C₂₂ = 189, C₂₃ = 68.8, C₃₃ = 153, C₄₄ = 104, C₅₅ = 103, C₆₆ = 54.8.", "A polycrystal, by Hill's mean: bulk modulus 103 GPa, shear modulus 70.4 GPa, Young's modulus 172 GPa, Poisson's ratio 0.22."]}, "run_times": {"this_calculation": ["PBE0 relaxation in a fixed cell for the elastic constants, 7 runs (8 atoms, 108 k-points, spin-polarised): from 51 s (1 step) to 1.8 min (3 steps) on 16 vCPUs, summing to 8.7 min."]}}